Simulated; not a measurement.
{"formula": "Ga2S3", "space_group": "C2/m", "property": "refractive index and optical absorption", "method": {"name": "r²SCAN+rVV10 by independent particles, moved to HSE06's gap, without excitons, local fields, phonons or spin–orbit coupling", "program": "dft", "known_error": "In our tests on 54 crystals with direct gaps over 1.2 eV, it missed the refractive index measured below the gap by 3% on average, while Abbe numbers were about a quarter too high, and absorption near the edge was often only half the measured."}, "notes": ["Local fields would lower the index and the absorption most for light polarised perpendicular to its layers. In our tests on four layered semiconductors, that index less the one within the layers was 0.2 to 0.6 too high, so a large birefringence may be half the real one, and a small one many times too small or of the wrong sign.", "The onsets share the error of HSE06's gap. In our tests on 150 semiconductors to which it gave 1 to 4 eV, HSE06 missed the measured gap by 0.3 eV on average, and was up to about 1 eV too narrow in ionic ones.", "The remaining notes are on the crystal's structure and ground state.", "The gap in r²SCAN+rVV10 is typically 20 to 30% too narrow, by our tests."], "caution": "The crystal's structure or ground state is in some doubt; see the notes after the results.", "values": {"refractive_index_at_long_wavelengths": 2.32, "electronic_permittivity": 5.37, "refractive_index_at_589_nm": 2.43, "refractive_index_at_589_nm_by_polarisation": {"along b": 2.38, "at 28° from c": 2.45, "at 21° from a": 2.46}, "birefringence_at_long_wavelengths": 0.078, "birefringence_at_589_nm": 0.084, "abbe_number": null, "onset_of_direct_absorption_at_1_per_μm_eV": 2.64, "onset_above_band_gap_eV": 0.32, "onset_of_direct_absorption_at_10_per_μm_eV": 4.21, "direct_absorption_at_589_nm_per_μm": 0, "efficiency_of_an_ideal_solar_cell_0.5_μm_thick_by_direct_absorption_percent": 7.6}, "measured": ["Measured on Ga2S3 (γ, F-43m): electronic permittivity 5.8 (298 K, infrared reflectivity).", "Measured on Ga2S3 (β, monoclinic, Cc): size of the birefringence 0.0239 (single crystal)."], "structure": {"cell": {"a": 13.397, "b": 3.691, "c": 9.17, "beta": 97.53}, "sites": [["Ga", "4i", 0.1108, 0, 0.3292], ["Ga", "4i", 0.3609, 0, 0.2702], ["S", "4i", 0.0508, 0, 0.7975], ["S", "4i", 0.2067, 0, 0.1516], ["S", "4i", 0.3648, 0, 0.5232]], "relaxed_in": "r²SCAN+rVV10", "starting_structure": "a calculated one from the Alexandria database"}, "ground_state": {"method": "r²SCAN+rVV10", "program": "dft", "energy_above_hull_meV_per_atom": 53, "magnetic_order": "none"}, "notes_on_the_results": {"notes": ["Every transition is moved up by 0.68 eV, which makes the least direct gap 2.50 eV, as in HSE06. The band gap in HSE06 is 2.33 eV, and without phonons nothing is absorbed between the two.", "The transition across r²SCAN+rVV10's least direct gap, at Γ, is weak: its Kane energy 2|p|²/m is 0.57 eV, as a mean over polarisations. The first transition at that point whose mean Kane energy is 1 eV or more lies 0.66 eV higher.", "Some polarisation reaches 1 per μm at 2.53 eV, and at 3.48 eV all of them do, a spread of 0.95 eV. The first polarisation lies along b and the last nearly perpendicular to the ab plane, 90° apart.", "Up to 9 eV, the mean ε₂, smoothed by 0.1 eV, has peaks of 8.4 at 6.6 eV and 9.2 at 7.9 eV.", "The mean index rises by 0.1139 from 656 to 486 nm, for an Abbe number of 12.6, which doesn't count, since the crystal absorbs at or near those wavelengths.", "Sunlight (AM1.5G) offers 8.6 mA/cm² above the band gap of 2.33 eV, of which a film 500 nm thick on a mirror, with no reflection at its front, absorbs 4.1 by direct transitions. With only the radiative loss of a perfect absorber with that gap, a film's efficiency would be 7.6%.", "The remaining notes are on the crystal's structure and ground state.", "The crystal lies 53 meV per atom above another structure of this formula, a measured one (COD 8101056) in space group Cc."]}, "run_times": {"this_property": ["HSE06 single point with band energies (10 atoms, 48 k-points, bands at 2 k-points): 15 s on 16 vCPUs (AMD EPYC).", "r²SCAN+rVV10 single point with independent-particle optics (10 atoms, 96 k-points, 48-point k-mesh for the optics, 87 bands, k·p interpolation between the k-points): 55 s on 4 vCPUs (AMD EPYC).", "r²SCAN+rVV10 single point with independent-particle optics (10 atoms, 96 k-points, 1 k-point for the optics, 18 empty bands): 24 s on 4 vCPUs (AMD EPYC).", "Together these used 9.3 vCPU-minutes."]}}